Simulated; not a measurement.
{"formula": "Bi2O2Se", "space_group": "I4/mmm", "property": "a U for most anions' p and metals' d shells, and the gap", "method": {"name": "ACBN0, starting from the crystal as relaxed in r²SCAN", "program": "Octopus 16.4; Quantum ESPRESSO 7.5", "run_in": "PBEsol+U by ACBN0", "as_run": ["Octopus calculated a U, less its J, for each shell below, from its own orbitals and occupations by ACBN0, self-consistently in PBEsol, without spin or spin–orbit coupling and with no atom moved."], "by_quantity": ["band gap: PBEsol with ACBN0's U's"], "in_general": "ACBN0 gives most anions' p shells and most metals' filled or filling d shells a U, from their Hartree–Fock energy, self-consistently in PBEsol without spin–orbit coupling. Its orbitals aren't orthogonalised, which can change gaps by 1 eV. A magnet starts from its ground state's order, and its orbitals' states aren't searched. On 67 crystals, four magnetic, our tests missed measured gaps by 0.5 eV on average, and by up to 2.4. Octopus calculates the U's and the bands, and Quantum ESPRESSO checks the gap with the same U's. Our own scripts read the gaps from them."}, "notes": ["Octopus calculated a U, less its J, for each shell below, from its own orbitals and occupations by ACBN0, self-consistently in PBEsol, without spin or spin–orbit coupling and with no atom moved.", "The band edges were sought on the k-mesh, and at the ground state's own edges and nearest valleys."], "structure": {"cell": {"a": 3.893, "c": 12.287}, "sites": [["Bi", "4e", 0, 0, 0.3524], ["O", "4d", 0, 0.5, 0.25], ["Se", "2a", 0, 0, 0]], "relaxed_in": "r²SCAN", "starting_structure": "a calculated one from the Materials Project"}, "values": {"band_gap_by_ACBN0_in_eV": 0.84, "mean_U_of_the_most_electronegative_anion's_p_shell_by_ACBN0_in_eV": 5.1}, "notes_on_the_results": {"notes": ["Hubbard U: Bi 5d 15.54, O 2p 5.15 and Se 4p 1.97 eV. No other shell gets one. A state counts towards a U by its share on that shell, so the U is smaller, often by half, where the shell's band mixes with another.", "Band gap: those U's give 0.84 eV (Quantum ESPRESSO, which checks it, gives 0.86 eV). It is indirect, and the least direct one is 1.88 eV. In plain PBEsol, on the same structure, the gap is 0.30 eV."]}, "run_times": {"this_calculation": ["Octopus, PBEsol ACBN0 self-consistent DFT+U ground state with a second run without U (5 atoms, 32 k-points, 32×40×24 real-space grid): 4.0 min on 16 vCPUs (AMD EPYC)."]}}